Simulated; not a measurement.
{"material": "Pb(001) on Al₂O₃(01−12) (corundum structure)", "family": "metal films on oxides and halides", "design": {"metal": "Pb(001)", "substrate": "Al2O3(01-12)"}, "interface": "Pb(001) on Al₂O₃(01−12) (corundum structure)", "metal_structure": "fcc", "model": "A clean film on a clean face, at 0 K. It is strained to a common cell with at least six of its atoms to a layer, and never to a smaller one or a multiple of that, even where the two lattices match, so it usually meets the face at many different sites. The work of adhesion is the work to part them, or twice the metal's surface energy if that is less. The contact angle follows from it by the Young–Dupré equation.", "method": "r²SCAN+rVV10 with PAW at 450 eV, in the DFT code. The learned potential PET-MAD searched for the face's reconstruction and the film's placing, and DFT relaxed the lowest that it found, with the ceramic's lower half held and the film's outer layers rigid. There is no dipole correction. Each material's crystal and surface energy, and an insulator's band edges, were calculated once beforehand, and aren't among this design's timed runs.", "check_against_measurements": {"summary": "The work of adhesion was compared with published wetting, mostly read at second hand (Harding 1970, Ogino 1973, Li 1992, Gladkikh 2015, and others). Nearly all is of liquid drops, whose works were divided by 0.78, the median ratio of the liquids' measured tensions to the calculated surface energies. On 46 pairs, changes were 0.73 J/m² off, against 0.84 for predicting none, but changes of substrate alone were no better than predicting none, and Fe, Co and Ni on silica came out about 1 J/m² too low. So the least change is supported only for a change of metal. A single contact angle, fitted to all pairs, does better, at 0.60. Pairs that reacted in the laboratory were left out, though some are allowed here, such as Ti on MgO. The angle was not scored, and the height and the barrier are unchecked. Three pairs that were found later, on Y₂O₃ and BaTiO₃, were missed by 0.4 to 0.6 J/m², and leave those figures nearly as they are. Only 16 of the listed crystals were compared, so the rest are unchecked, as are films of Sb, Bi and compounds.", "properties": {"work of adhesion": {"bar": "missed, with an error in a change of 0.73 J/m² where at most 0.45 was allowed, and 73% of signs right where 80% were needed", "least_change_taken_as_resolved": "0.8 J/m²"}}, "failed": {"a work of adhesion's change between two substrates": "an error in a change of 0.68 J/m², against a bar of 0.45 and 0.60 for predicting no change"}}, "work_of_adhesion_J_per_m2": 0.47, "work_to_part_J_per_m2": 0.47, "work_to_part_before_sides_relax_J_per_m2": 0.51, "work_to_part_by_PET_MAD_J_per_m2": 0.17, "given_back_as_sides_relax_J_per_m2": {"film": 0.02, "ceramic": 0.02}, "contact_angle_degrees": 90, "metal_surface_energy_J_per_m2": 0.47, "ceramic_surface_energy_mean_of_both_faces_J_per_m2": 2.17, "first_layer_above_highest_ceramic_atom_angstrom": 2.74, "first_layer_to_nearest_ceramic_atom": {"Pb–O": {"least_angstrom": 2.8, "mean_angstrom": 3.13, "film_atoms": 10, "film_atoms_near_the_least": 6, "near_means_within_angstrom": 0.35}, "Pb–Al": {"least_angstrom": 3.31, "mean_angstrom": 3.43, "film_atoms": 10, "film_atoms_near_the_least": 8, "near_means_within_angstrom": 0.35}}, "in_the_top_angstrom_of_a_cell_of_the_bare_face": "4 O and 2 Al", "area_angstrom2": 121.7, "film_principal_strains": [0.0336, -0.0407], "angle_as_laid_between_film_shortest_in_plane_bond_and_face_shortest_repeat_degrees": 8.8, "k_mesh": [3, 2, 1], "electron_barrier_with_HSE06_edges_eV": 3.99, "ceramic_HSE06_gap_on_its_mesh_eV": 8.16, "barrier_range_over_the_middle_atoms_eV": 0.12, "barrier_definition": "The bulk's HSE06 conduction edge, lined up on the electrostatic potential at the slab's middle atoms, less the slab's r²SCAN+rVV10 Fermi level. The range is the span of those atoms' line-ups. That span is between single sites of a thin, relaxed slab, and isn't the mean's error. In 173 test designs the innermost atoms alone moved the mean by at most about 0.25 eV.", "bulk_HSE06_and_r2SCAN_edges_seconds_on_16_CPUs": 27, "structure_relaxed_by_PET_MAD": {"cell_angstrom": [[-9.504, 5.12, 0.0], [-4.752, -10.241, 0.0], [0.0, 0.0, 30.542]], "elements": ["O", "O", "O", "O", "O", "O", "O", "O", "O", "O", "Al", "Al", "Al", "Al", "Al", "Al", "Al", "Al", "Al", "Al", "O", "O", "O", "O", "O", "O", "O", "O", "O", "O", "Al", "Al", "Al", "Al", "Al", "Al", "Al", "Al", "Al", "Al", "O", "O", "O", "O", "O", "O", "O", "O", "O", "O", "O", "O", "O", "O", "O", "O", "O", "O", "O", "O", "Al", "Al", "Al", "Al", "Al", "Al", "Al", "Al", "Al", "Al", "O", "O", "O", "O", "O", "O", "O", "O", "O", "O", "Al", "Al", "Al", "Al", "Al", "Al", "Al", "Al", "Al", "Al", "O", "O", "O", "O", "O", "O", "O", "O", "O", "O", "O", "O", "O", "O", "O", "O", "O", "O", "O", "O", "Al", "Al", "Al", "Al", "Al", "Al", "Al", "Al", "Al", "Al", "O", "O", "O", "O", "O", "O", "O", "O", "O", "O", "Al", "Al", "Al", "Al", "Al", "Al", "Al", "Al", "Al", "Al", "O", "O", "O", "O", "O", "O", "O", "O", "O", "O", "Pb", "Pb", "Pb", "Pb", "Pb", "Pb", "Pb", "Pb", "Pb", "Pb", "Pb", "Pb", "Pb", "Pb", "Pb", "Pb", "Pb", "Pb", "Pb", "Pb", "Pb", "Pb", "Pb", "Pb", "Pb", "Pb", "Pb", "Pb", "Pb", "Pb", "Pb", "Pb", "Pb", "Pb", "Pb", "Pb", "Pb", "Pb", "Pb", "Pb"], "positions_angstrom": [[-7.894, -1.108, 5.5], [-7.894, 4.013, 5.5], [-3.142, -1.108, 5.5], [-7.894, -6.228, 5.5], [-3.142, -6.228, 5.5], [-8.739, -3.668, 5.5], [-8.739, 1.453, 5.5], [-3.987, -3.668, 5.5], [-3.987, 1.453, 5.5], [-13.491, -3.668, 5.5], [-7.263, -4.561, 5.905], [-7.263, 0.559, 5.905], [-2.511, -4.561, 5.905], [-2.511, 0.559, 5.905], [-12.015, -4.561, 5.905], [-9.37, -2.001, 5.905], [-9.37, 3.12, 5.905], [-4.618, -2.001, 5.905], [-9.37, -7.121, 5.905], [-4.618, -7.121, 5.905], [-5.682, -0.525, 6.42], [-10.434, -5.646, 6.42], [-0.93, -0.525, 6.42], [-5.682, -5.646, 6.42], [-10.434, -0.525, 6.42], [-6.199, -3.086, 6.42], [-6.199, 2.035, 6.42], [-1.447, -3.086, 6.42], [-6.199, -8.206, 6.42], [-10.951, -3.086, 6.42], [-7.113, -1.644, 7.186], [-7.113, 3.477, 7.186], [-2.361, -1.644, 7.186], [-7.113, -6.764, 7.186], [-11.865, -1.644, 7.186], [-9.52, -4.204, 7.186], [-9.52, 0.916, 7.186], [-4.768, -4.204, 7.186], [-4.768, 0.916, 7.186], [-4.768, -9.325, 7.186], [-7.862, -4.944, 7.635], [-7.862, 0.176, 7.635], [-3.11, -4.944, 7.635], [-3.11, 0.176, 7.635], [-12.614, -4.944, 7.635], [-8.772, -2.384, 7.635], [-8.772, 2.736, 7.635], [-4.019, -2.384, 7.635], [-8.772, -7.504, 7.635], [-4.019, -7.504, 7.635], [-5.49, -4.118, 8.912], [-5.49, 1.002, 8.912], [-10.242, 1.002, 8.912], [-5.49, -9.239, 8.912], [-10.242, -4.118, 8.912], [-6.391, -1.558, 8.912], [-11.143, -6.679, 8.912], [-1.639, -1.558, 8.912], [-6.391, -6.679, 8.912], [-11.143, -1.558, 8.912], [-9.502, -2.33, 9.304], [-9.502, 2.791, 9.304], [-4.75, -2.33, 9.304], [-9.502, -7.45, 9.304], [-4.75, -7.45, 9.304], [-7.13, -4.89, 9.304], [-7.13, 0.23, 9.304], [-2.378, -4.89, 9.304], [-2.378, 0.23, 9.304], [-11.882, -4.89, 9.304], [-8.048, -3.448, 9.998], [-8.048, 1.672, 9.998], [-3.296, -3.448, 9.998], [-3.296, 1.672, 9.998], [-12.8, -3.448, 9.998], [-8.584, -0.888, 9.998], [-8.584, 4.233, 9.998], [-3.832, -0.888, 9.998], [-8.584, -6.008, 9.998], [-3.832, -6.008, 9.998], [-9.502, -4.564, 10.686], [-9.503, 0.556, 10.687], [-4.751, -4.564, 10.693], [-4.749, 0.557, 10.691], [-4.752, -9.684, 10.686], [-7.129, -2.005, 10.686], [-7.129, 3.116, 10.686], [-2.378, -2.004, 10.69], [-7.131, -7.125, 10.692], [-11.885, -2.003, 10.689], [-5.489, -2.776, 11.091], [-5.489, 2.347, 11.091], [-10.241, 2.346, 11.089], [-5.489, -7.893, 11.089], [-10.244, -2.774, 11.089], [-6.389, -0.214, 11.088], [-11.141, -5.335, 11.088], [-1.64, -0.213, 11.09], [-6.391, -5.337, 11.091], [-11.144, -0.214, 11.09], [-7.864, -1.943, 12.367], [-7.858, 3.176, 12.369], [-3.103, -1.946, 12.374], [-7.852, -7.071, 12.383], [-12.611, -1.94, 12.38], [-8.772, -4.505, 12.369], [-8.774, 0.614, 12.369], [-4.027, -4.511, 12.383], [-4.029, 0.621, 12.384], [-13.523, -4.503, 12.367], [-7.114, -0.123, 12.801], [-11.87, -5.249, 12.8], [-2.373, -0.128, 12.806], [-7.114, -5.256, 12.809], [-11.876, -0.126, 12.805], [-9.52, -2.685, 12.801], [-9.518, 2.433, 12.804], [-4.755, -2.693, 12.808], [-4.756, 2.426, 12.806], [-4.767, -7.804, 12.805], [-5.687, -1.258, 13.58], [-10.435, -6.377, 13.584], [-0.928, -1.253, 13.583], [-5.68, -6.371, 13.592], [-10.439, -1.255, 13.588], [-6.201, -3.812, 13.585], [-6.196, 1.307, 13.59], [-10.95, 1.304, 13.586], [-6.196, -8.937, 13.582], [-10.947, -3.817, 13.584], [-7.242, -2.335, 14.086], [-7.243, 2.787, 14.098], [-2.488, -2.329, 14.122], [-7.23, -7.451, 14.139], [-11.996, -2.338, 14.112], [-9.388, -4.897, 14.09], [-9.392, 0.23, 14.1], [-4.646, -4.887, 14.14], [-4.644, 0.221, 14.135], [-14.142, -4.894, 14.09], [-7.9, -0.669, 14.505], [-12.656, -5.785, 14.507], [-3.143, -0.66, 14.501], [-7.907, -5.784, 14.51], [-3.144, -5.785, 14.531], [-8.729, -3.225, 14.506], [-8.73, 1.893, 14.502], [-3.977, -3.221, 14.51], [-3.985, 1.901, 14.53], [-3.984, -8.351, 14.506], [-22.706, -5.438, 17.424], [-19.393, -5.878, 17.416], [-16.049, -6.572, 17.432], [-22.251, -1.85, 17.436], [-23.188, -9.002, 17.44], [-19.89, -9.594, 17.416], [-16.529, -10.113, 17.223], [-18.935, -2.38, 17.222], [-20.345, -13.074, 17.395], [-26.492, -8.52, 17.446], [-24.157, -3.45, 19.806], [-20.805, -3.862, 19.797], [-17.487, -4.391, 19.702], [-14.185, -4.926, 19.759], [-24.612, -6.963, 19.805], [-21.263, -7.466, 19.776], [-17.973, -8.049, 19.704], [-25.096, -10.581, 19.804], [-21.784, -11.113, 19.762], [-18.429, -11.575, 19.742], [-22.712, -5.43, 22.565], [-19.385, -5.942, 22.565], [-16.059, -6.454, 22.565], [-22.236, -1.845, 22.565], [-23.187, -9.014, 22.565], [-19.86, -9.526, 22.565], [-16.534, -10.038, 22.565], [-18.91, -2.357, 22.565], [-20.336, -13.11, 22.565], [-26.513, -8.502, 22.565], [-24.137, -3.382, 25.042], [-20.811, -3.894, 25.042], [-17.484, -4.406, 25.042], [-14.158, -4.918, 25.042], [-24.613, -6.966, 25.042], [-21.286, -7.478, 25.042], [-17.96, -7.99, 25.042], [-25.088, -10.55, 25.042], [-21.761, -11.062, 25.042], [-18.435, -11.574, 25.042]]}, "structure_relaxed_by_DFT": {"cell_angstrom": [[-9.504, 5.12, 0.0], [-4.752, -10.241, 0.0], [0.0, 0.0, 30.542]], "elements": ["O", "O", "O", "O", "O", "O", "O", "O", "O", "O", "Al", "Al", "Al", "Al", "Al", "Al", "Al", "Al", "Al", "Al", "O", "O", "O", "O", "O", "O", "O", "O", "O", "O", "Al", "Al", "Al", "Al", "Al", "Al", "Al", "Al", "Al", "Al", "O", "O", "O", "O", "O", "O", "O", "O", "O", "O", "O", "O", "O", "O", "O", "O", "O", "O", "O", "O", "Al", "Al", "Al", "Al", "Al", "Al", "Al", "Al", "Al", "Al", "O", "O", "O", "O", "O", "O", "O", "O", "O", "O", "Al", "Al", "Al", "Al", "Al", "Al", "Al", "Al", "Al", "Al", "O", "O", "O", "O", "O", "O", "O", "O", "O", "O", "O", "O", "O", "O", "O", "O", "O", "O", "O", "O", "Al", "Al", "Al", "Al", "Al", "Al", "Al", "Al", "Al", "Al", "O", "O", "O", "O", "O", "O", "O", "O", "O", "O", "Al", "Al", "Al", "Al", "Al", "Al", "Al", "Al", "Al", "Al", "O", "O", "O", "O", "O", "O", "O", "O", "O", "O", "Pb", "Pb", "Pb", "Pb", "Pb", "Pb", "Pb", "Pb", "Pb", "Pb", "Pb", "Pb", "Pb", "Pb", "Pb", "Pb", "Pb", "Pb", "Pb", "Pb", "Pb", "Pb", "Pb", "Pb", "Pb", "Pb", "Pb", "Pb", "Pb", "Pb", "Pb", "Pb", "Pb", "Pb", "Pb", "Pb", "Pb", "Pb", "Pb", "Pb"], "positions_angstrom": [[-7.894, -1.108, 5.5], [-7.894, 4.013, 5.5], [-3.142, -1.108, 5.5], [-7.894, -6.228, 5.5], [-3.142, -6.228, 5.5], [-8.739, -3.668, 5.5], [-8.739, 1.453, 5.5], [-3.987, -3.668, 5.5], [-3.987, 1.453, 5.5], [-13.491, -3.668, 5.5], [-7.263, -4.561, 5.905], [-7.263, 0.559, 5.905], [-2.511, -4.561, 5.905], [-2.511, 0.559, 5.905], [-12.015, -4.561, 5.905], [-9.37, -2.001, 5.905], [-9.37, 3.12, 5.905], [-4.618, -2.001, 5.905], [-9.37, -7.121, 5.905], [-4.618, -7.121, 5.905], [-5.682, -0.525, 6.42], [-10.434, -5.646, 6.42], [-0.93, -0.525, 6.42], [-5.682, -5.646, 6.42], [-10.434, -0.525, 6.42], [-6.199, -3.086, 6.42], [-6.199, 2.035, 6.42], [-1.447, -3.086, 6.42], [-6.199, -8.206, 6.42], [-10.951, -3.086, 6.42], [-7.113, -1.644, 7.186], [-7.113, 3.477, 7.186], [-2.361, -1.644, 7.186], [-7.113, -6.764, 7.186], [-11.865, -1.644, 7.186], [-9.52, -4.204, 7.186], [-9.52, 0.916, 7.186], [-4.768, -4.204, 7.186], [-4.768, 0.916, 7.186], [-4.768, -9.325, 7.186], [-7.862, -4.944, 7.635], [-7.862, 0.176, 7.635], [-3.11, -4.944, 7.635], [-3.11, 0.176, 7.635], [-12.614, -4.944, 7.635], [-8.772, -2.384, 7.635], [-8.772, 2.736, 7.635], [-4.019, -2.384, 7.635], [-8.772, -7.504, 7.635], [-4.019, -7.504, 7.635], [-5.49, -4.118, 8.912], [-5.49, 1.002, 8.912], [-10.242, 1.002, 8.912], [-5.49, -9.239, 8.912], [-10.242, -4.118, 8.912], [-6.391, -1.558, 8.912], [-11.143, -6.679, 8.912], [-1.639, -1.558, 8.912], [-6.391, -6.679, 8.912], [-11.143, -1.558, 8.912], [-9.502, -2.33, 9.304], [-9.502, 2.791, 9.304], [-4.75, -2.33, 9.304], [-9.502, -7.45, 9.304], [-4.75, -7.45, 9.304], [-7.13, -4.89, 9.304], [-7.13, 0.23, 9.304], [-2.378, -4.89, 9.304], [-2.378, 0.23, 9.304], [-11.882, -4.89, 9.304], [-8.048, -3.448, 9.998], [-8.048, 1.672, 9.998], [-3.296, -3.448, 9.998], [-3.296, 1.672, 9.998], [-12.8, -3.448, 9.998], [-8.584, -0.888, 9.998], [-8.584, 4.233, 9.998], [-3.832, -0.888, 9.998], [-8.584, -6.008, 9.998], [-3.832, -6.008, 9.998], [-9.502, -4.567, 10.694], [-9.504, 0.554, 10.695], [-4.751, -4.567, 10.7], [-4.749, 0.555, 10.698], [-4.752, -9.687, 10.692], [-7.128, -2.007, 10.692], [-7.129, 3.114, 10.694], [-2.377, -2.006, 10.697], [-7.131, -7.127, 10.699], [-11.884, -2.005, 10.698], [-5.487, -2.778, 11.081], [-5.487, 2.344, 11.083], [-10.239, 2.342, 11.08], [-5.487, -7.896, 11.079], [-10.243, -2.777, 11.081], [-6.392, -0.216, 11.08], [-11.143, -5.338, 11.081], [-1.642, -0.216, 11.08], [-6.393, -5.339, 11.081], [-11.146, -0.218, 11.084], [-7.864, -1.947, 12.36], [-7.855, 3.171, 12.367], [-3.1, -1.949, 12.369], [-7.852, -7.072, 12.377], [-12.609, -1.944, 12.377], [-8.775, -4.509, 12.366], [-8.776, 0.61, 12.368], [-4.028, -4.512, 12.377], [-4.03, 0.618, 12.379], [-13.523, -4.508, 12.36], [-7.116, -0.124, 12.801], [-11.871, -5.254, 12.803], [-2.376, -0.134, 12.805], [-7.118, -5.261, 12.808], [-11.879, -0.13, 12.808], [-9.518, -2.688, 12.802], [-9.514, 2.429, 12.805], [-4.749, -2.697, 12.806], [-4.752, 2.424, 12.808], [-4.765, -7.807, 12.802], [-5.685, -1.257, 13.557], [-10.434, -6.376, 13.57], [-0.927, -1.252, 13.561], [-5.681, -6.37, 13.569], [-10.44, -1.254, 13.576], [-6.201, -3.812, 13.562], [-6.196, 1.308, 13.578], [-10.952, 1.305, 13.569], [-6.198, -8.936, 13.558], [-10.946, -3.815, 13.568], [-7.234, -2.335, 14.081], [-7.24, 2.786, 14.11], [-2.484, -2.33, 14.132], [-7.221, -7.451, 14.143], [-11.994, -2.34, 14.123], [-9.39, -4.897, 14.099], [-9.397, 0.229, 14.11], [-4.656, -4.886, 14.144], [-4.648, 0.218, 14.139], [-14.148, -4.894, 14.088], [-7.894, -0.663, 14.489], [-12.653, -5.773, 14.493], [-3.137, -0.649, 14.488], [-7.899, -5.776, 14.501], [-3.145, -5.776, 14.517], [-8.728, -3.214, 14.493], [-8.737, 1.902, 14.494], [-3.985, -3.212, 14.498], [-3.985, 1.909, 14.515], [-3.995, -8.342, 14.49], [-22.713, -5.398, 17.311], [-19.406, -5.836, 17.299], [-16.031, -6.595, 17.277], [-22.235, -1.925, 17.333], [-23.21, -9.017, 17.307], [-19.929, -9.63, 17.272], [-16.501, -10.096, 17.08], [-18.955, -2.411, 17.097], [-20.301, -13.028, 17.24], [-26.404, -8.484, 17.319], [-24.17, -3.428, 19.691], [-20.787, -3.868, 19.725], [-17.449, -4.353, 19.534], [-14.17, -4.926, 19.578], [-24.586, -6.943, 19.699], [-21.255, -7.433, 19.631], [-17.992, -8.069, 19.52], [-25.105, -10.596, 19.688], [-21.774, -11.102, 19.617], [-18.419, -11.582, 19.592], [-22.713, -5.439, 22.39], [-19.387, -5.951, 22.39], [-16.06, -6.463, 22.39], [-22.238, -1.855, 22.39], [-23.188, -9.024, 22.39], [-19.862, -9.536, 22.39], [-16.535, -10.048, 22.39], [-18.911, -2.367, 22.39], [-20.337, -13.12, 22.39], [-26.515, -8.511, 22.39], [-24.139, -3.391, 24.867], [-20.812, -3.903, 24.867], [-17.486, -4.415, 24.867], [-14.159, -4.927, 24.867], [-24.614, -6.975, 24.867], [-21.287, -7.487, 24.867], [-17.961, -7.999, 24.867], [-25.089, -10.56, 24.867], [-21.763, -11.072, 24.867], [-18.436, -11.584, 24.867]]}, "run_times": ["search of a film's placings with PET-MAD (190 atoms): 95 s on 16 vCPUs (AMD EPYC).", "r²SCAN+rVV10 relaxation of a slab, 5 runs (40 to 190 atoms): 29 to 341 s each on 16 vCPUs (AMD EPYC, Intel Xeon).", "r²SCAN+rVV10 levels of a slab (190 atoms): 143 s on 16 vCPUs (AMD EPYC)."]}